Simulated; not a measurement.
{"formula": "Fe2P2O7", "space_group": "C2/m", "property": "orbital make-up of the electronic states", "method": {"name": "r²SCAN+U (U = 2.5 eV on Fe), with Löwdin's projections of the states", "program": "our DFT code", "known_error": "In our tests on eleven compounds of Cr to Ni, VASP's U, which acts on other orbitals than our DFT code's, gave the d states 1 to 9 points more of the valence edge, in one made the lowest empty state another band's, and moved the d states' centre up by up to 0.4 eV and the anion's p down by up to 0.6 in the five where those were compared, while another choice of orbitals often changes a share by 10 to 60% of itself."}, "notes": ["Our DFT code projects the states on free atoms' orbitals, made orthogonal by Löwdin's method, and our own script averages over energy, so counts and shares are approximate.", "A shell's centre is the mean energy of the middle 80% of its filled states, over all its element's atoms, and its marks are the means around their 10% and 90% points. Its count includes its share of the bonds, so a formally empty shell has one too.", "What a shell has below the lowest energy that is counted, as in the 2s bands of N, O and F, is left out, so its count can be short.", "Energies are from the valence-band top, and states are counted down to −12 eV. A shell may have gaps between its marks, so its centre is a mean and needn't be a level. Weight in a distant band can pull a mark far out, and the centre too.", "The U lowers the filled states of the shell that it acts on and raises the empty ones, so these figures depend on its size.", "The shares of the highest filled and the lowest empty state are means over any states that are degenerate with them. Those within 0.3 eV can differ, since a flatter band nearby can outweigh that state.", "The rest of the states lies in shells that aren't named, such as most elements' outer s, or in no orbital, as between the atoms. Most metals' empty p shells aren't projected on, so their neighbours' counts and shares take in part of that weight.", "The remaining notes are on the crystal's structure and ground state.", "A measured crystal that otherwise matches it is reported with a distortion to a lower symmetry, which the calculated one lacks.", "In our tests on oxides, the gap in r²SCAN with a U missed measured ones by 0.5 eV on average, and was about as often too wide as too narrow.", "r²SCAN+U can choose the wrong magnetic order, or give one to a crystal that really has none."], "caution": "The crystal's structure or ground state is in some doubt; see the notes after the results.", "values": {"filled_shells": {"Fe 3d": {"electrons_per_atom": 6.1, "centre_eV": -3.36, "lower_mark_eV": -6.2, "upper_mark_eV": -0.3}, "P 3p": {"electrons_per_atom": 0.9, "centre_eV": -6.95, "lower_mark_eV": -8.7, "upper_mark_eV": -3.8}, "O 2p": {"electrons_per_atom": 4.9, "centre_eV": -4.78, "lower_mark_eV": -8.1, "upper_mark_eV": -2.3}}, "shares_within_0.3_eV_of_the_valence_band_top_percent": {"Fe 3d": 91, "O 2p": 7, "the rest": 2}, "shares_within_0.3_eV_of_the_conduction_band_bottom_percent": {"Fe 3d": 93, "O 2p": 3, "P 3p": 1, "the rest": 3}, "shares_of_the_highest_filled_state_percent": {"Fe 3d": 87, "O 2p": 10, "the rest": 2}, "shares_of_the_lowest_empty_state_percent": {"Fe 3d": 92, "O 2p": 3, "the rest": 5}}, "structure": {"cell": {"a": 6.621, "b": 8.561, "c": 4.449, "beta": 103.97}, "sites": [["Fe", "4g", 0, 0.3075, 0], ["P", "4i", 0.2153, 0, 0.4067], ["O", "2c", 0, 0, 0.5], ["O", "4i", 0.3769, 0, 0.7149], ["O", "8j", 0.2219, 0.1477, 0.2184]], "relaxed_in": "r²SCAN+U (U = 2.5 eV on Fe)", "starting_structure": "a guess, made by putting other elements into another crystal's structure, and relaxing or resizing it with learned potentials"}, "ground_state": {"method": "r²SCAN+U", "program": "our DFT code", "energy_above_hull_meV_per_atom": 8, "magnetic_order": "antiferromagnetic"}, "notes_on_the_results": {"notes": ["The remaining notes are on the crystal's structure and ground state.", "The crystal lies 8 meV per atom above another structure of this formula, a measured one (COD 4000291) in space group P2_1/c.", "The electrons with a U may settle in several states, and this is the lowest that a search found in this cell."]}, "run_times": {"this_property": ["Our DFT code, r²SCAN+U single point with density of states (22 atoms, 80 k-points, 792-point k-mesh for the density of states, spin-polarised): 2.4 min on 16 vCPUs (Intel Xeon)."]}}